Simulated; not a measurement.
{"formula": "Ti3O", "space_group": "P-31c", "property": "dilute substitutional solute", "of": {"solute": "Sc", "on_the_site_of": "Ti"}, "method": {"name": "r²SCAN supercell, relaxed in a fixed cell and corrected for its strain", "program": "dft", "known_error": "In pure non-magnetic metals, plain r²SCAN missed 22 measured heats of solution by 0.13 eV on average and up to 0.5, 32 changes of volume by 0.6 Å³ and up to 3.8, with transition metals' the worst, and 18 bindings with a vacancy by 0.07 eV and up to 0.2, and all three heats at saturation were 0.3 to 0.7 eV too high; no compound was checked."}, "notes": ["One atom of Sc took the place of one of Ti in a supercell of 64 atoms that repeats every 9.5 Å, and the atoms were relaxed in the fixed cell.", "The remaining notes are on the crystal's structure and ground state.", "A real form can lie above another if it is made at high pressure or temperature. DFT can also misrank two forms, as r²SCAN puts rutile above anatase, and hcp Co above bcc."], "caution": "The crystal's structure or ground state is in some doubt; see the notes after the results.", "values": {"replaces": "Ti", "heat_of_solution_from_its_element_eV": 0.1, "chemical_potential_of_the_replaced_atom_for_that_heat_from_its_element_eV": -0.14, "heat_of_solution_at_saturation_eV": 0.86, "change_of_volume_Å3_per_solute_atom": 4.4}, "structure": {"cell": {"a": 5.133, "c": 9.467}, "sites": [["Ti", "12i", -0.0066, 0.3273, 0.6174], ["O", "2a", 0, 0, 0.25], ["O", "2c", "1/3", "2/3", 0.25]], "relaxed_in": "r²SCAN", "starting_structure": "a measured one from the Crystallography Open Database"}, "ground_state": {"method": "r²SCAN", "program": "dft", "energy_above_hull_meV_per_atom": 6, "magnetic_order": "none"}, "notes_on_the_results": {"notes": ["Its heat of solution on Ti is 0.10 eV, counted from hcp Sc (space group P6_3/mmc, ferromagnetic in r²SCAN, unlike the real metal; the moments lower that metal by about 40 meV per Sc atom). That is for the growth of the host that favours the solute most, with a chemical potential, counted from the element at 0 K, of −0.14 eV for Ti, in equilibrium with solid Ti₂O (structure by analogy). At saturation the heat on Ti is 0.86 eV, with chemical potentials, counted from the elements at 0 K, of −0.65 eV for Sc and −0.03 eV for Ti, in equilibrium with solid Sc₂O₃ from the Materials Project and solid Ti₆O from the Materials Project. The higher the heat at saturation, the less dissolves there. The other elements' sites weren't calculated, and may be cheaper.", "Relaxing moves the nearest atoms: 2 O by 0.05 Å outwards. The Sc ends 0.05 Å off the site, and as nearest neighbours has 2 O at 2.16 Å. By the cell's stress and the host's bulk modulus, each atom of Sc would swell the crystal by 4.4 Å³, or 32% of a mean atom's volume. The Sc has next to no moment.", "No site between the atoms was calculated. The cell was relaxed again after the Sc had been pushed 0.3 Å off its place, so that no symmetry could hold it. That gained no more than 0.02 eV. A lower form may still have been missed. Zero-point motion and the entropy of vibrations are left out.", "The remaining notes are on the crystal's structure and ground state.", "The crystal lies 6 meV per atom above another structure of this formula, one from our own calculations in space group Cmmm."]}, "run_times": {"this_property": ["Choice of a supercell: 3 s on 16 vCPUs (Intel Xeon).", "r²SCAN single point (16 atoms, 864 k-points): 36 s on 4 vCPUs (Intel Xeon 6975P-C).", "r²SCAN single point, 4 runs: from 15 s (16 atoms, 864 k-points) to 9.3 min (64 atoms, 6×6×6 k-mesh) on 16 vCPUs (AMD EPYC), summing to 13 min.", "r²SCAN relaxation in a fixed cell, 3 runs (64 atoms, 3×3×3 k-mesh): from 94 s to 2.0 min (both of those: 4 steps) on 16 vCPUs (AMD EPYC), summing to 5.6 min.", "Together these used 5.0 vCPU-hours.", "Its runs, timed or not, include those on the perfect crystal, but not any shared ones behind its elements' energies and its competing phases."]}}